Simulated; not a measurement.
{"formula": "Tc(CO)3(OH)·H2O", "space_group": "I-4", "property": "Bader charges", "method": {"name": "r²SCAN+rVV10, with Bader's analysis of the density", "program": "our DFT code", "known_error": "In our tests on over 100 crystals, our DFT code's and VASP's mean charges of an element differed by 0.01 e in the median, and by about 0.3 e at most, in perchlorates, where our DFT code's match a calculation with all the electrons."}, "notes": ["A Bader charge is not an oxidation state: in a salt it's usually smaller, and in an alloy it also counts how the atoms share the space.", "Our own script averages the atoms' charges, and gives any maximum of the density on a bond between two like atoms of a non-metal or metalloid to those atoms.", "The remaining notes are on the crystal's structure and ground state.", "In a crystal of molecules, the gap in r²SCAN+rVV10 was typically 35 to 45% narrower than by G₀W₀ in our tests."], "structure": {"cell": {"a": 11.473, "c": 8.718}, "sites": [["Tc", "8g", 0.035, 0.1473, 0.1356], ["H", "8g", 0.0149, 0.2986, 0.6374], ["H", "8g", 0.0361, 0.1835, 0.8306], ["H", "8g", 0.0717, 0.3848, 0.7508], ["C", "8g", 0.0255, 0.165, 0.3497], ["C", "8g", 0.0388, 0.7061, 0.1198], ["C", "8g", 0.1783, 0.2264, 0.1415], ["O", "8g", 0.0067, 0.3293, 0.7403], ["O", "8g", 0.0274, 0.1114, 0.8894], ["O", "8g", 0.0154, 0.1804, 0.48], ["O", "8g", 0.0815, 0.6156, 0.1066], ["O", "8g", 0.2271, 0.7675, 0.3526]], "relaxed_in": "r²SCAN+rVV10", "starting_structure": "a measured one from the Crystallography Open Database"}, "values": {"mean_charges_e": {"Tc": 1.42, "H": 0.63, "C": 0.93, "O": -1.22}, "mean_basin_volumes_Å3": {"Tc": 13.0, "H": 2.0, "C": 10.4, "O": 17.4}}, "ground_state": {"method": "r²SCAN+rVV10", "program": "our DFT code", "energy_above_hull_meV_per_atom": 107, "magnetic_order": "none"}, "notes_on_the_results": {"notes": ["The basins leave out 4% of the cell, where the density is under 0.001 electrons per bohr³.", "The remaining notes are on the crystal's structure and ground state.", "Its volume ends 9% smaller than in the measured structure from which it began. The calculation leaves out thermal and zero-point expansion."]}, "run_times": {"this_property": ["Our DFT code, r²SCAN+rVV10 single point with Bader charges (48 atoms, 96 k-points): 42 s on 16 vCPUs (AMD EPYC)."]}}